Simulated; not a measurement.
{"formula": "Zr6ZnIn", "space_group": "P4/mmm", "property": "optical response and colour of a metal", "method": {"name": "r²SCAN", "program": "dft", "known_error": "In our tests on 21 metals, its reflectance near 633 nm missed the measured one by 4 percentage points in the median, but by 19 to 28 in copper, TiN and AuAl₂, and in an earlier test by 38 in VN."}, "notes": ["The spectrum is that of independent particles, without local fields or spin–orbit coupling. The free electrons' damping isn't calculated, but taken as 0.1 eV. The transitions between bands are smeared by 0.1 eV, and their lifetimes, which would smooth peaks and dips, are left out.", "A reflectance is a flat surface's at normal incidence, and the colour is that of its mirror reflection in daylight. They and ε are means over polarisations. The film is free-standing and has that mean ε, and the sunlight is AM1.5G. The sphere is far smaller than the wavelength, and a value for a range is a mean over photon energy.", "The lowest plasmon is taken as the first energy at which ε₁ rises through zero with an ε₂ under 2, or under 5 if that zero is sharp. The strongest peak of energy loss can lie far higher. Over 8 eV ε₁ often grazes zero, so the plasmon can be many eV wide, and another zero could have counted. Its energy hasn't been tested against measurement."], "values": {"unscreened_plasma_energy_of_free_electrons_eV": 3.5, "polarisation_of_plasmon_and_onset": "none, as they are those of the mean ε", "lowest_plasmon_eV": 16.01, "interband_onset_eV": null, "reflectance_percent": {"450 nm": 51, "550 nm": 57, "633 nm": 60, "650 nm": 60}, "permittivity_at_633_nm": {"ε1": -4.9, "ε2": 23}, "interband_ε2": {"0.5 eV": 67, "0.75 eV": 63, "1 eV": 52, "1.25 eV": 44, "1.5 eV": 34, "2 eV": 23, "3 eV": 14, "5 eV": 5.7}, "plasmonic_quality_−ε1/ε2_at_633_nm": 0.21, "colour_CIELAB": {"L*": 81, "a*": 0, "b*": 5, "C*": 5}, "sunlight_absorbed_by_an_opaque_piece_percent": 37, "daylight_through_a_10_nm_film_percent": 22, "width_of_hyperbolic_range_eV": 0.0, "absorption_of_a_small_sphere_in_water_um2_per_um3": {"400 to 700 nm": 15, "700 to 1350 nm": 4.0}, "mean_interband_ε2_from_800_to_2500_nm": 51}, "structure": {"cell": {"a": 4.41, "c": 8.79}, "sites": [["Zr", "1a", 0, 0, 0], ["Zr", "1b", 0, 0, 0.5], ["Zr", "4i", 0, 0.5, 0.2428], ["Zn", "1c", 0.5, 0.5, 0], ["In", "1d", 0.5, 0.5, 0.5]], "relaxed_in": "r²SCAN", "starting_structure": "a calculated one from the Alexandria database"}, "ground_state": {"method": "r²SCAN", "program": "dft", "energy_above_hull_meV_per_atom": 17, "magnetic_order": "none"}, "notes_on_the_results": {"notes": ["The mean ε₁ first rises through zero at 0.61 eV, but with an ε₂ of 67 that is too damped to count as a plasmon. The lowest zero that is sharp, or has little loss, is the plasmon at 16.01 eV.", "Up to 8 eV, the mean ε₂ of the transitions between bands has a local peak of 8.7 at 7.2 eV. It is already over 1 at 0.3 eV, the lowest energy that is looked at, so no onset is given. A clear window, in which it stays under 1 just above the plasmon, is looked for only where the plasmon lies under 5 eV.", "The absorption of a small sphere of it in water has no strong, clear peak between 0.5 and 5 eV, but rises to 90 μm² per μm³ by 5 eV. The sphere's plasmon needs ε₁ near −3.5 and a small ε₂.", "From 3.36 eV to 3.41 eV, ε₁ is negative for one polarisation and positive for another, and that is the widest of several such stretches. But to count as hyperbolic it has to be larger in size than ε₂ in both, and no such range is 0.05 eV wide. Within that stretch it comes nearest at 3.40 eV, where ε is −1.5 + 15i across c and 0.06 + 14i along c."]}, "run_times": {"this_property": ["r²SCAN single point with independent-particle optics (8 atoms, 384 k-points, 192-point k-mesh for the optics, 129 bands, k·p interpolation between the k-points): 48 s on 4 vCPUs (AMD EPYC)."]}}